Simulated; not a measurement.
{"formula": "Ti3Bi", "space_group": "Pm-3n", "property": "magnetic moments under pressure", "method": {"name": "r²SCAN, from cells of slightly less and more volume with the shape and atoms relaxed, at 0 K", "program": "dft", "known_error": "In our tests of r²SCAN on three strongly magnetic metals, the net moment's fall with pressure was within 12% of the measured one in two of them, but three times too small in YFe₂, and in 29 crystals whose d ln m/d ln V was 1 or more, another meta-GGA found no magnetic order in half, and typically differed by a factor of two in the rest."}, "notes": ["The values leave out spin–orbit coupling.", "The remaining notes are on the crystal's structure and ground state.", "r²SCAN can give a metal moments that are too large, or that the real one lacks, and can choose the wrong order."], "structure": {"cell": {"a": 5.312}, "sites": [["Ti", "6c", 0.25, 0, 0.5], ["Bi", "2a", 0, 0, 0]], "relaxed_in": "r²SCAN", "starting_structure": "a calculated one from the Alexandria database"}, "values": {"log_moment_slope_with_log_volume": 0.81, "hydrostatic_bulk_modulus_GPa": 110}, "ground_state": {"method": "r²SCAN", "program": "dft", "energy_above_hull_meV_per_atom": 2, "magnetic_order": "ferromagnetic"}, "notes_on_the_results": {"notes": ["With 2% less and more volume (steps of 0.02 in ln V), and the shape and atoms relaxed, in the same magnetic order, the pressure changes by +2.29 and −2.10 GPa, which is a bulk modulus of 110 GPa.", "The integral of the spin density's size, which is 0.69 μB per atom, changes by −1.64% when squeezed and by +1.60% when stretched, so d ln m/d ln V is 0.81. The net moment changes by −0.038 and +0.037 μB per formula unit."]}, "run_times": {"this_property": ["r²SCAN relaxation in a fixed cell, 3 runs (8 atoms, 686 k-points, spin-polarised, 1 step): 9 to 13 s each on 16 vCPUs (Intel Xeon), summing to 33 s."]}}